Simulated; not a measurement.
{"title": "On Cu(111) with an adatom, one Cu atom takes 2 Cl and then 1 py", "sort": "ligands on a metal's adatom", "process": "A model of a step in thermal atomic layer etching. Materials and reagents are varied systematically, so this pair needn't be a known or workable etch.", "surface": "Cu(111) with an adatom. The reacting atom is the added Cu. It starts with 3 Cu as neighbours.", "notation": "Each energy is that of its equation's right side less the left, so it's negative where energy is released. What isn't in square brackets is a gas. py is pyridine.", "series": [{"series": "On metals with an adatom, a metal atom takes 2 Cl and then 1 py", "what_changes": "the surface", "here": "Cu(111) with an adatom"}, {"series": "On a face-centred cubic metal's (111) face with an adatom, a metal atom takes 2 Cl and then 1 py", "what_changes": "the metal", "here": "Cu"}, {"series": "On Cu(111) with an adatom, one Cu atom takes 2 Cl and then 1 of a neutral base", "what_changes": "the ligand", "here": "py"}, {"series": "On Cu(111) with an adatom, one Cu atom takes 2 Cl and then one py after another", "what_changes": "their number", "here": 1}], "method": {"slab": "The slab was cut from the crystal at r²SCAN+rVV10's lattice, with 3 atomic layers, of which the lowest is held at the bulk's places. One further atom sits where the crystal would go on. For this record DFT relaxed all but the 25 held atoms of the slab's 76 (Cu₇₆), in a periodic cell of 12.59 by 12.59 Å at 60° (1.37 nm²) that is 25 Å high.", "dft": "Plane-wave PAW DFT in our DFT code, with a cutoff of 570 eV (around which the plane waves fade out), a 3×3 mesh of k-points centred on Γ, Gaussian smearing of 0.1 eV and a dipole correction. Each gas is one molecule in a box, at the same cutoff. Structures were converged on r²SCAN+rVV10's own forces, to 0.03 eV/Å unless a doubt says otherwise, by our optimiser, in which a learned potential only chooses the next point. Each energy is then a single point with a search for lower electronic states, magnetic ones included. The values in rev-vdW-DF2 and RPBE are such single points on r²SCAN+rVV10's structures, and not those methods' own minima or saddles. RPBE has no dispersion term, so can put a state that dispersion binds, as it does a large adsorbed molecule, far too high.", "search": "Each changed surface was searched with the potential PET-MAD-S 1.6, learned from r²SCAN without spin, with D3(BJ) added, in 144 relaxations from random starts, short hot dynamics and ligands placed anew. The lowest forms were then annealed and ranked again by a second learned potential, for further starts. Only forms in which every ligand is whole and bonded to the reacting atom, and no other metal atom has moved by over 1.6 Å, were counted. Each ligand also had to be no more than 0.3 Å further from the adatom than from the terrace. Molecules' shapes and spins were searched with the learned potential OrbMol-v2. DFT relaxed the lowest one or few of each, and its own lowest is given. A lower form may exist.", "crystal": "The bulk crystal is Cu in the space group Fm-3m, relaxed in r²SCAN+rVV10, with a 22×22×22 mesh of k-points."}, "known_errors": ["This sort of step hasn't been checked against measurements on surfaces.", "A search with twice the effort and another seed led DFT to a form of one of the changed surfaces over 0.1 eV lower in 11 of 46 repeated cases (by up to 1.33 eV). Those repeats were made without any deeper search. On halides, slabs with 1.5 to 2.1 times the atoms changed 12 cases' energies by 0.076 eV on average (2.1% of their mean size), and by at most 0.22. VASP, on the same structures and where it found the same total moments, changed 26 cases' energies by 0.035 eV on average (1.3% of their mean size), and by at most 0.18. A finer k-mesh changed 24 cases' energies by 0.007 eV on average (0.2% of their mean size), and by at most 0.08.", "Molecules and crystals passed our check of the changes between like cases, against measured or tabulated enthalpies, which include the vibrations that these energies lack. r²SCAN+rVV10's mean errors, with their shares of the enthalpies' mean size, were 0.17 eV (5%) for 19 sublimations of halides, 0.10 eV (9%) for 13 gaseous dimers and adducts, 0.31 eV (33%) for 9 gas reactions that each exchange two to four F for Cl (half of it from InF₃ alone) and 0.33 eV (35%) for 4 reactions that form gaseous acetylacetonates. In the first two groups its values mostly lie above the enthalpies. On r²SCAN+rVV10's structures the four shares were 4, 8, 50 and 52% in HSE06-D3(BJ); 11, 10, 39 and 46% in rev-vdW-DF2; 43, 42, 41 and 53% in RPBE; 4, 5, 35 and 24% in ωB97M-V.", "Energies are electronic ones, extrapolated to no smearing, with no zero-point, thermal or entropy terms and no spin–orbit coupling. They hold for this slab and coverage, and the slab's size wasn't varied for this case.", "These are differences between minima. No barrier was calculated, nor any decomposition of the ligands, and each gas is the one written molecule, though some would condense or form larger ones."], "values": [{"quantity": "energy to take up the last ligand", "definition": "[the surface with 2 Cl on its Cu atom] + pyridine → [the surface with 2 Cl and 1 py on its Cu atom]", "eV": {"r²SCAN+rVV10": -1.37, "rev-vdW-DF2": -1.08, "RPBE": 0.08}, "agreement": "The 2 methods with dispersion agree on the sign, and span 0.29 eV, or 21% of r²SCAN+rVV10's value. RPBE, without dispersion, has the opposite sign to r²SCAN+rVV10."}, {"quantity": "energy for the atom to leave with its ligands", "definition": "[the surface with 2 Cl and 1 py on its Cu atom] → [the surface without its Cu atom] + CuCl₂(py)", "eV": {"r²SCAN+rVV10": 3.32, "rev-vdW-DF2": 2.85, "RPBE": 0.95}, "agreement": "The 2 methods with dispersion agree on the sign, and span 0.47 eV, or 14% of r²SCAN+rVV10's value. RPBE, without dispersion, has the same sign as r²SCAN+rVV10."}, {"quantity": "energy of the whole removal from this site", "definition": "[the starting surface] + 2 HCl + pyridine → [the surface without its Cu atom] + CuCl₂(py) + H₂", "eV": {"r²SCAN+rVV10": -0.97, "rev-vdW-DF2": -0.68, "RPBE": -0.61}, "agreement": "The 2 methods with dispersion agree on the sign, and span 0.29 eV, or 30% of r²SCAN+rVV10's value. RPBE, without dispersion, has the same sign as r²SCAN+rVV10."}, {"quantity": "energy of the whole removal from the bulk crystal", "definition": "[one Cu atom's share of the bulk crystal] + 2 HCl + pyridine → CuCl₂(py) + H₂", "eV": {"r²SCAN+rVV10": 0.0, "rev-vdW-DF2": 0.15, "RPBE": 0.1}, "agreement": "The 2 methods with dispersion span 0.15 eV."}], "notes": ["In the search for the surface with 2 Cl and 1 py on its Cu atom, the learned potential met a form 0.15 eV below its own lowest, in which a ligand was no longer bonded to the reacting atom, and which DFT didn't calculate. That form was passed over, so the state may be metastable."], "states": {"about": "All of these are r²SCAN+rVV10's, unless a key names another method. An atom's number is its place in the cell, and a bonded neighbour is any atom within about 1.3 times the sum of the covalent radii. Atoms' moments are Hirshfeld's. Where a molecule has no bound empty level, its LUMO is a state of its box. A d band's centre is taken from 10 eV below the Fermi level to 5 eV above. The dipole is the whole cell's, and is positive where its positive end is on top. Numbers differ from state to state. Positions are those of the reacting atom, its ligands and their bonded neighbours, or of the atoms around a vacancy, with the vacuum along +z.", "each": [{"state": "the starting surface", "formula": "Cu₇₆", "bonded_neighbours_Å": {"Cu76": "Cu64 2.35, Cu68 2.35, Cu63 2.36"}, "bonds_that_tie_it_to_the_surface_Å": {"Cu76": [2.35, 2.35, 2.36]}, "bader_charges_e": {"Cu76": 0.03}, "work_function_eV": 4.63, "d_band_centres_from_the_fermi_level_eV": {"Cu76": -1.97}, "dipole_e_Å": 0.21, "positions_Å": "Cu63 7.53 4.35 10.07; Cu64 10.09 4.35 10.07; Cu68 8.81 6.57 10.07; Cu76 8.82 5.09 11.90"}, {"state": "the surface with 2 Cl on its Cu atom", "formula": "Cu₇₆Cl₂", "other_starts_relaxed_by_dft_lie_higher_by_eV": [0.05, 0.05, 0.05], "bonded_neighbours_Å": {"Cu76": "Cl77 2.14, Cl78 2.14, Cu65 2.48, Cu64 2.48"}, "bonds_that_tie_it_to_the_surface_Å": {"Cu76": [2.48, 2.48]}, "ligands'_bonds_to_metal_atoms_Å": ["Cl: Cl77–Cu69 2.35, Cl77–Cu76 2.14", "Cl: Cl78–Cu60 2.34, Cl78–Cu76 2.14"], "rise_from_its_starting_place_Å": 0.23, "bader_charges_e": {"Cu76": 0.55, "Cl77": -0.54, "Cl78": -0.54, "sum over the ligands": -1.08}, "work_function_eV": 4.95, "d_band_centres_from_the_fermi_level_eV": {"Cu76": -2.64}, "dipole_e_Å": -0.1}, {"state": "the surface with 2 Cl and 1 py on its Cu atom", "formula": "Cu₇₆C₅H₅NCl₂", "other_starts_relaxed_by_dft_lie_higher_by_eV": [0.0], "bonded_neighbours_Å": {"Cu76": "N79 1.97, Cl78 2.32, Cl77 2.37, Cu64 2.48, Cu68 2.49, Cu63 2.52"}, "bonds_that_tie_it_to_the_surface_Å": {"Cu76": [2.48, 2.49, 2.52]}, "ligands'_bonds_to_metal_atoms_Å": ["Cl: Cl77–Cu63 2.55, Cl77–Cu67 2.43, Cl77–Cu76 2.37", "Cl: Cl78–Cu68 2.57, Cl78–Cu69 2.48, Cl78–Cu76 2.32", "py: N79–Cu76 1.97"], "rise_from_its_starting_place_Å": 0.15, "bader_charges_e": {"Cu76": 0.56, "Cl77": -0.59, "Cl78": -0.58, "N79": -1.3, "sum over the ligands": -1.11}, "work_function_eV": 4.12, "d_band_centres_from_the_fermi_level_eV": {"Cu76": -2.29}, "dipole_e_Å": 0.55, "positions_Å": "Cu63 7.56 4.32 10.09; Cu64 10.10 4.32 10.02; Cu67 6.28 6.57 10.15; Cu68 8.82 6.57 10.05; Cu69 11.36 6.52 10.15; Cu76 8.93 5.10 12.06; Cl77 6.57 5.33 12.21; Cl78 10.10 7.10 12.21; N79 9.58 3.54 13.07; C80 8.77 2.48 13.23; C81 9.24 1.22 13.54; C82 10.61 1.03 13.70; C83 11.45 2.13 13.56; C84 10.90 3.36 13.25; H85 7.71 2.67 13.08; H86 8.54 0.40 13.64; H87 11.01 0.05 13.92; H88 12.52 2.03 13.66; H89 11.52 4.24 13.10"}, {"state": "pyridine", "formula": "C₅H₅N", "bader_charges_e": {"N1": -1.24}}, {"state": "the surface without its Cu atom", "formula": "Cu₇₅", "work_function_eV": 4.79, "dipole_e_Å": 0.0}, {"state": "CuCl₂(py)", "formula": "CuC₅H₅NCl₂", "bonded_neighbours_Å": {"Cu1": "N4 1.94, Cl3 2.11, Cl2 2.11"}, "bader_charges_e": {"Cu1": 0.98, "Cl2": -0.6, "Cl3": -0.6, "N4": -1.29}, "moments_muB": {"molecule": 1.0, "Cu1": 0.62, "Cl2": 0.12, "Cl3": 0.12}, "homo_lumo_gap_eV": {"r²SCAN+rVV10": 1.27}, "positions_Å": "Cu1 8.33 7.99 8.22; Cl2 8.65 8.87 6.33; Cl3 8.15 6.21 9.34; N4 8.10 9.46 9.48; C5 7.75 9.21 10.75; C6 7.58 10.23 11.67; C7 7.77 11.54 11.26; C8 8.13 11.79 9.95; C9 8.29 10.73 9.08; H10 7.62 8.17 11.01; H11 7.30 9.99 12.68; H12 7.65 12.36 11.96; H13 8.29 12.80 9.58; H14 8.56 10.86 8.04"}, {"state": "HCl", "formula": "HCl", "bonded_neighbours_Å": {"H1": "Cl2 1.28"}, "bader_charges_e": {"H1": 0.29, "Cl2": -0.29}}, {"state": "H₂", "formula": "H₂", "bonded_neighbours_Å": {"H1": "H2 0.74"}, "bader_charges_e": {"H1": 0.0, "H2": 0.0}}]}, "run_times": ["r²SCAN+rVV10 relaxation in our DFT code, with the learned potential PET-MAD choosing the steps, 9 runs (75 to 89 atoms): 133 to 656 s each on 16 vCPUs (AMD EPYC, Intel Xeon).", "r²SCAN+rVV10 single point in our DFT code, with a search for lower electronic states, 9 runs (75 to 89 atoms): 707 to 2,329 s each on 16 vCPUs (AMD EPYC, Intel Xeon).", "rev-vdW-DF2 single point in our DFT code, with a search for lower electronic states, 4 runs (75 to 89 atoms): 415 to 544 s each on 16 vCPUs (AMD EPYC, Intel Xeon).", "RPBE single point in our DFT code, with a search for lower electronic states, 4 runs (75 to 89 atoms): 317 to 543 s each on 16 vCPUs (AMD EPYC, Intel Xeon).", "search for low forms with the learned potential PET-MAD and D3(BJ), 4 runs (75 to 89 atoms): 956 to 1,607 s each on 16 vCPUs (AMD EPYC, Intel Xeon).", "anneals by molecular dynamics, and relaxations with a learned potential, and not DFT, 3 runs (75 to 89 atoms): 92 to 102 s each on one shared H100.", "search for a molecule's low forms with the learned potential OrbMol-v2, 4 runs (2 to 14 atoms): 9 to 45 s each on 8 vCPUs (AMD EPYC, Intel Xeon).", "r²SCAN+rVV10 relaxation of a molecule in our DFT code, with the learned potential OrbMol-v2 choosing the steps, 4 runs (2 to 14 atoms): 10 to 208 s each on 16 vCPUs (AMD EPYC).", "r²SCAN+rVV10 single point of a molecule in our DFT code, with a search for lower electronic states, 3 runs (2 to 11 atoms): 37 to 74 s each on 8 vCPUs (AMD EPYC).", "rev-vdW-DF2 single point of a molecule in our DFT code, with a search for lower electronic states, 3 runs (2 to 11 atoms): 16 to 30 s each on 8 vCPUs (AMD EPYC).", "RPBE single point of a molecule in our DFT code, with a search for lower electronic states, 3 runs (2 to 11 atoms): 8 to 16 s each on 8 vCPUs (AMD EPYC).", "r²SCAN+rVV10 single point of a molecule in our DFT code, with a search for lower electronic states (14 atoms): 117 s on 16 vCPUs (AMD EPYC).", "rev-vdW-DF2 single point of a molecule in our DFT code, with a search for lower electronic states (14 atoms): 58 s on 16 vCPUs (Intel Xeon).", "RPBE single point of a molecule in our DFT code, with a search for lower electronic states (14 atoms): 30 s on 16 vCPUs (Intel Xeon).", "r²SCAN+rVV10 single point of the bulk crystal in our DFT code, with a search for lower electronic states (1 atoms): 5 s on 16 vCPUs (AMD EPYC).", "rev-vdW-DF2 single point of the bulk crystal in our DFT code, with a search for lower electronic states (1 atoms): 6 s on 16 vCPUs (AMD EPYC).", "RPBE single point of the bulk crystal in our DFT code, with a search for lower electronic states (1 atoms): 5 s on 16 vCPUs (AMD EPYC)."]}